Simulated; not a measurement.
{"formula": "Sc2PtSn", "space_group": "P2_1/m", "property": "electric field gradients and quadrupole couplings", "method": {"name": "r²SCAN", "program": "dft", "known_error": "These runs use's own PAW data, which differ from the ground state's."}, "notes": ["The gradients are for atoms at rest. Vzz is the tensor's principal value of largest size. A coupling is the size of eQVzz/h, for the isotope's tabulated quadrupole moment Q (Stone, IAEA, INDC(NDS)-0833, 2021). A site's number counts its element's sites in the structure's order.", "Spin–orbit coupling is left out, which can move the gradients at and beside Pt and Sn. In our tests it moved some heavy elements' by next to nothing, and Bi's in Bi₂Se₃ by over half.", "We haven't compared a gradient at Pt with measurement, so the known error doesn't cover it."], "caution": "Some of these results are doubtful; see the notes after them.", "values": {"sites": {"Sc1": {"Vzz_1e21_V_per_m2": 2.48, "asymmetry": 0.01, "isotope": "45Sc", "quadrupole_coupling_size_MHz": 13.2, "highest_NQR_line_MHz": 2.83}, "Sc2": {"Vzz_1e21_V_per_m2": -1.19, "asymmetry": 0.58, "isotope": "45Sc", "quadrupole_coupling_size_MHz": 6.32, "highest_NQR_line_MHz": 1.31}, "Pt": {"Vzz_1e21_V_per_m2": 12.7, "asymmetry": 0.21, "Vzz_axis": "at 82° to its shortest bond (to Sc)"}, "Sn": {"Vzz_1e21_V_per_m2": 12.1, "asymmetry": 0.19}}}, "structure": {"cell": {"a": 5.722, "b": 4.416, "c": 7.112, "beta": 112.17}, "sites": [["Sc", "2e", 0.1679, 0.25, 0.4371], ["Sc", "2e", 0.2564, 0.25, 0.9181], ["Pt", "2e", 0.6489, 0.25, 0.3085], ["Sn", "2e", 0.6956, 0.25, 0.7718]], "relaxed_in": "r²SCAN", "starting_structure": "a calculated one from the Alexandria database"}, "ground_state": {"method": "r²SCAN", "program": "dft", "energy_above_hull_meV_per_atom": 0, "magnetic_order": "none"}, "notes_on_the_results": {"notes": ["By Löwdin's projections in the DFT code, Pt's d orbitals hold 8.98 electrons, and dxy + dx²−y² − (dxz + dyz)/2 − dz² is −0.05, with z along the axis of Vzz. These counts move charge from anions to cations, so they compare only between sites with like neighbours, and to about 0.03 electron. A positive imbalance makes Vzz more positive, but uneven p orbitals, which aren't counted, often outweigh it.", "The gradient at Pt is what is left of large parts that cancel.", "At Sc1, Sc2 and Sn, a coarser mesh of k-points may change the gradient by up to a quarter, or by 0.04 × 10²¹ V/m² where it is small."]}, "run_times": {"this_property": ["r²SCAN single point with electric field gradients (8 atoms, 2,376 k-points): 25 s on 16 vCPUs (Intel Xeon).", "r²SCAN single point with electric field gradients on a coarser k-mesh as a check (8 atoms, 1,134 k-points): 2.0 min on 4 vCPUs (Intel Xeon).", "r²SCAN single point (8 atoms, 504 k-points): 13 s on 16 vCPUs (AMD EPYC).", "Together these used 18 vCPU-minutes."]}}